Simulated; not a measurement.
{"formula": "Sr2RuIrSi2", "space_group": "P-4m2", "property": "orbital make-up of the electronic states", "method": {"name": "r²SCAN, with Löwdin's projections of the states", "program": "our DFT code", "known_error": "In our tests on 61 crystals, our DFT code and VASP agreed within 0.05 eV on a centre and 1 point on a share nine times in ten, but another choice of orbitals often changes a share by 10 to 60% of itself, and typically moves a centre by 0.1 eV, or by 0.3 for an early metal's d and 0.7 for a metal's p."}, "notes": ["Our DFT code projects the states on free atoms' orbitals, made orthogonal by Löwdin's method, and our own script averages over energy, so counts and shares are approximate.", "A shell's centre is the mean energy of the middle 80% of its filled states, over all its element's atoms, and its marks are the means around their 10% and 90% points. Its count includes its share of the bonds, so a formally empty shell has one too.", "Energies are from the Fermi level, and states are counted down to −12 eV, or −17 for Si 3p. A shell may have gaps between its marks, so its centre is a mean and needn't be a level. Weight in a distant band can pull a mark far out, and the centre too.", "Densities of states are of both spins, and are converged to about 5%, except beside narrow peaks and in dips. Those at the Fermi level are averaged over about 0.1 eV, so beside a steep edge they take in its tail.", "The rest of the states lies in shells that aren't named, such as most elements' outer s, or in no orbital, as between the atoms. Most metals' empty p shells aren't projected on, so their neighbours' counts and shares take in part of that weight.", "The empty d shell of Sr is projected on for the shares, and not for the counts.", "The d shell of Sr is wide enough to take in part of the neighbours' states, so its weight at the Fermi level can be too high.", "These states are calculated without spin–orbit coupling, which would split Ir 5d."], "caution": "The crystal's structure or ground state is in some doubt; see the notes after the results.", "structure": {"cell": {"a": 4.181, "c": 8.487}, "sites": [["Sr", "2g", 0, 0.5, 0.3002], ["Ru", "1a", 0, 0, 0], ["Ir", "1b", 0.5, 0.5, 0], ["Si", "2g", 0, 0.5, 0.8665]], "relaxed_in": "r²SCAN", "starting_structure": "a calculated one from the Open Quantum Materials Database"}, "values": {"filled_shells": {"Ru 4d": {"electrons_per_atom": 7.7, "centre_eV": -2.57, "lower_mark_eV": -5.4, "upper_mark_eV": -0.9}, "Ir 5d": {"electrons_per_atom": 8.2, "centre_eV": -3.42, "lower_mark_eV": -5.7, "upper_mark_eV": -1.3}, "Si 3p": {"electrons_per_atom": 3.1, "centre_eV": -3.32, "lower_mark_eV": -5.4, "upper_mark_eV": -0.8}}, "states_at_the_fermi_level_per_eV_per_atom": 0.41, "mean_states_per_eV_per_atom_in_ranges_from_the_fermi_level": {"−1.5 to 0 eV": 0.68, "−0.3 to 0 eV": 0.49, "0 to 0.3 eV": 0.5, "0 to 1.5 eV": 0.51}, "shares_at_the_fermi_level_percent": {"Sr 4d": 42, "Si 3p": 18, "Ru 4d": 16, "Ir 5d": 8, "the rest": 16}, "states_at_the_fermi_level_per_eV_per_atom_of_its_element": {"Sr 4d": 0.52, "Ru 4d": 0.4, "Ir 5d": 0.19, "Si 3p": 0.22}}, "ground_state": {"method": "r²SCAN", "program": "our DFT code", "energy_above_hull_meV_per_atom": 0, "magnetic_order": "ferromagnetic", "kind_of_order_is_decided_in_this_method": false}, "notes_on_the_results": {"notes": ["Within 1.5 eV of the Fermi level the density of states, per eV and atom and averaged over about 0.1 eV, is highest (1.46) at −1.45 eV. It stays above half of that from −1.63 to −0.93 eV, which reaches beyond those 1.5 eV. Within 1.5 eV of the Fermi level it is lowest (0.29) at −0.50 eV.", "The remaining notes are on the crystal's structure and ground state.", "The magnetic order is undecided, since no order with opposed spins was tried. DFT often gives a metal weak moments that the real one lacks, so this one's may not be real."]}, "run_times": {"this_property": ["Our DFT code, r²SCAN single point with density of states, 2 runs (6 atoms, 405 k-points, 2,048-point k-mesh for the density of states, spin-polarised): 39 to 41 s each on 16 vCPUs (AMD EPYC).", "Of these, the runs added for the analysis of the shells (methods run: r²SCAN) used 10 vCPU-minutes.", "Of these, the runs added for the analysis of the Fermi level (methods run: r²SCAN) used 11 vCPU-minutes.", "A calculation may also rest on runs that weren't added for it."]}}